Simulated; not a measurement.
{"formula": "La2Si2O7", "space_group": "P1", "property": "point defect", "of": {"defect": "Fe on La's site", "site": ["La", "1a", 0.0624, 0.5271, 0.481]}, "method": {"name": "HSE06 supercell at one k-point, with the atoms held where r²SCAN left them after a search in PBEsol, and corrected for its size", "program": "VASP 6.6.1, with our DFT code for the band gap and the permittivities, and pydefect 0.10.1 for the correction", "known_error": "Twelve levels of V to Ni in five semiconductors, none an oxide or halide, lay 0.2 eV too near the valence band on average and up to 0.75."}, "notes": ["VASP then ran HSE06 on five of the defect's structures and on the perfect cell, with the atoms held. Those are the states that were stable in r²SCAN or might become so, with any other spin that lay lowest in PBEsol but that neither of the two could hold, and the hybrid hasn't tested any other charge. The valence-band top is the perfect cell's highest level, moved by r²SCAN's step from its k-point to the true top, and the gap of 6.2 eV is HSE06's by our DFT code.", "Where Fe has a partly filled d or f shell, its levels are less sure, since its structures and spins come from semilocal functionals, and a hybrid too can misplace such a shell. Much of the conduction-band bottom lies on La, whose 4f levels r²SCAN misplaces, so the defect's levels are less sure than usual.", "Only the nearest neighbours are listed, so longer bonds may be left out.", "The remaining notes are on the crystal's structure and ground state.", "The gap in r²SCAN is typically 20 to 30% too narrow, by our tests."], "caution": "Some of these results are doubtful; see the notes after them.", "structure": {"cell": {"a": 6.768, "b": 6.952, "c": 6.988, "alpha": 63.68, "beta": 88.03, "gamma": 88.82}, "sites": [["La", "1a", 0, 0, 0], ["La", "1a", 0.0624, 0.5271, 0.481], ["La", "1a", 0.3081, 0.003, 0.4921], ["La", "1a", 0.5745, 0.4412, 0.8538], ["Si", "1a", 0.1111, 0.4818, 0.9661], ["Si", "1a", 0.4614, 0.8725, 0.0539], ["Si", "1a", 0.5766, 0.4371, 0.3561], ["Si", "1a", 0.8082, 0.0183, 0.497], ["O", "1a", 0.0267, 0.6077, 0.0987], ["O", "1a", 0.2397, 0.6227, 0.7421], ["O", "1a", 0.2565, 0.2794, 0.0967], ["O", "1a", 0.3138, 0.9631, 0.857], ["O", "1a", 0.3205, 0.8202, 0.2652], ["O", "1a", 0.3667, 0.3552, 0.4779], ["O", "1a", 0.5556, 0.6257, 0.107], ["O", "1a", 0.6385, 0.0407, 0.01], ["O", "1a", 0.6437, 0.8488, 0.6441], ["O", "1a", 0.6755, 0.2317, 0.3233], ["O", "1a", 0.7085, 0.5079, 0.4982], ["O", "1a", 0.9316, 0.3906, 0.874], ["O", "1a", 0.9541, 0.9165, 0.3747], ["O", "1a", 0.9636, 0.1155, 0.6073]], "relaxed_in": "r²SCAN", "starting_structure": "a guess, made by putting other elements into another crystal's structure, and relaxing or resizing it with learned potentials"}, "values": {"host_band_gap_eV": 6.16, "stable_charges": [1, 0, -1, -2], "transition_levels": [{"charges": "+1/0", "above_valence_band_eV": 0.77, "below_conduction_band_eV": 5.39}, {"charges": "0/-1", "above_valence_band_eV": 2.33, "below_conduction_band_eV": 3.83}, {"charges": "-1/-2", "above_valence_band_eV": 5.56, "below_conduction_band_eV": 0.61}]}, "ground_state": {"method": "r²SCAN", "program": "our DFT code", "energy_above_hull_meV_per_atom": 18, "magnetic_order": "none"}, "notes_on_the_results": {"notes": ["Charges from +1 to −3 were calculated, in a supercell of 66 atoms whose images lie 9.6 Å apart. There, at one mean-value k-point, away from Γ, VASP relaxed 31 defect structures with PBEsol, and then, with r²SCAN, the best at each charge that the defect held. A relaxation stops, often at its first step in the second functional, once it is predicted to gain under 4 meV more in the first or 8 meV in the second, and that gain is counted. One that runs out of steps may have up to 50 meV left. The size correction (after Kumagai and Oba) uses a static permittivity of 11.5 to 14.9 by axis. Of three sites it is on the one that is lowest at a charge of −1, by 0.53 and 0.60 eV in PBEsol. Its other charges were started only there, and on another site its levels may differ. Of the four sites that La has, only three were calculated.", "As the Fermi level rises through the gap, the defect's charge goes from +1 to 0, then −1, then −2. (+1/0) lies 0.77 eV above the valence-band top and 5.39 eV below the conduction-band bottom. (0/−1) lies 2.33 eV above the valence-band top and 3.83 eV below the conduction-band bottom. (−1/−2) lies 5.56 eV above the valence-band top and 0.61 eV below the conduction-band bottom.", "Counting from the valence-band top, the study from r²SCAN's energies, in the same gap, has (+1/0) at 0.95 eV; (0/−1) at 2.76 eV; (−1/−2) at 5.23 eV. Not all of that study's levels are settled.", "At a charge of −1, with four unpaired electrons and 95% of the atoms' spin on one Fe, it has 6 O at 2.00 to 2.69 Å, where La had 8 O at 2.36 to 2.69 Å (of which 2 O are now 3.35 Å away), and lies 0.5 Å off the site. At a charge of −2, with three unpaired electrons and 97% of the atoms' spin on one Fe, it has 4 O at 1.97 to 2.60 Å, where La had 8 O at 2.36 to 2.69 Å (of which 4 O are now 3.03 to 3.64 Å away), and lies 0.8 Å off the site. At a charge of 0, with five unpaired electrons and 88% of the atoms' spin on one Fe, it has 6 O at 1.92 to 2.61 Å, where La had 8 O at 2.36 to 2.69 Å (of which 2 O are now 3.41 to 3.45 Å away), and lies 0.5 Å off the site, and 2 O atoms have moved 0.8 to 0.9 Å towards the defect's site. At a charge of +1, with four unpaired electrons and 74% of the atoms' spin on one Fe, it has 6 O at 1.91 to 2.72 Å, where La had 8 O at 2.36 to 2.69 Å (of which 2 O are now 3.40 to 3.47 Å away), and lies 0.5 Å off the site, and 2 O atoms have moved 0.8 to 0.9 Å towards the defect's site.", "In the study in r²SCAN, the last hole at a charge of +1 is bound hardly more deeply, if at all, than one that traps itself in the perfect crystal, which gains 1.00 eV with its self-interaction avoided. So it may belong or pass to the host, and that charge may not be stable. HSE06 often makes so wide a gap too narrow, by a few tenths of an eV or, in the widest, by over 2 eV, so levels may lie further from one edge or both than is given, and one just inside the true gap may be missed.", "The remaining notes are on the crystal's structure and ground state.", "The crystal lies 18 meV per atom above another structure of this formula, in space group P4_1."]}, "run_times": {"this_property": ["Our DFT code, r²SCAN single point (22 atoms, 36 k-points): 34 s on 4 vCPUs (Intel Xeon).", "Our DFT code, HSE06 single point with band energies (22 atoms, 3×3×3 k-mesh, bands at 2 k-points): 97 s on 16 vCPUs (AMD EPYC).", "Our DFT code, r²SCAN single point with band energies (22 atoms, 72 k-points, bands at 4 k-points): 18 s on 16 vCPUs (Intel Xeon).", "Our DFT code, r²SCAN DFPT Γ-point phonons, permittivity and Born charges with their ground state (22 atoms, 36 k-points, further k-points of its own for the field's response): 75 s on 16 vCPUs (AMD EPYC).", "pydefect, finite-size charge corrections, 34 runs: 2 to 4 s each on 4 vCPUs, summing to 81 s.", "Its runs, timed or not, include those on the perfect crystal, and the semilocal search for the defect's structures."]}}